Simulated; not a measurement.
{"material": "amorphous Hf₅₆La₃₀Si₁₄ oxide", "family": "amorphous high-κ oxides", "design": {"base": "Hf", "second": "La", "second_percent": 30, "third": "Si", "third_percent": 14, "fourth": null, "fourth_percent": 0, "nitrogen": 0}, "nominal_atomic_percent": {"Hf": 19.65, "La": 10.53, "O": 64.91, "Si": 4.91}, "method": "The learned potential PET-MAD-S 1.6 cooled 6 melts of about 98 atoms (starting temperature 4200 to 4500 K) at 93 to 99 K/ps, with its pressure corrected to DFT's, to 45% of their starting temperature, and then to 300 K in a few ps. r²SCAN+rVV10 then relaxed each glass's atoms and volume at 0 K. Springs kept the hot anions from pairing. So fast a quench leaves more disorder than a real glass has, and the composition may really crystallise or unmix. VASP then calculated the cells in r²SCAN+rVV10 at one k-point, without spin. A cell counts as relaxed if no force is over 0.15 eV/Å. A learned potential proposes how the ions follow a strain or a field, and directions in which it slides are pinned. That can leave one cell's modulus a fifth too high. The moduli are Voigt's averages, an upper bound. Neighbours are counted within 1.32 times the cation's usual distance to its three nearest anions, and their means are over the cations. The mean bond length averages each kind of bond's median. The formation energy is from the elements' crystals and molecules, whose runs had their own cutoff and k-meshes, with no correction. The electrons' responses are plain r²SCAN's. The spectrum is of independent electrons on a finer mesh, with the empty bands raised by HSE06's shift. Tauc's line is fitted where α is 30,000 to 200,000 per cm, and no gap is given where it ends well below the cells' lowest transitions. The index is at 633 nm, from ε∞ in a finite field, with that spectrum's dispersion.", "check_against_measurements": {"summary": "Against measurements on dense films and bulk glasses of oxides and oxynitrides, this method's mean error, and its root-mean-square error in a change, were: density 1% low and 5% (45 cases); Young's modulus 18% low and 21% (29 cases); index 1% high and 3% (34 cases); dielectric constant κ 3% low and 37% (76 cases); Tauc gap 13% low and 23% (31 cases, and 1 with no value). Over amorphous materials of all sorts, they were 1% high and 2% for 50 bond lengths, and 1% high and 13% for 53 coordination numbers. No formation energy or thermal conductivity was compared.", "properties": {"density": {"bar": "met", "least_change_taken_as_resolved": "12%"}, "Young's modulus": {"bar": "missed, with an error in a change of 21% (23% among films), against a bar of 11% and 64% for predicting no change", "least_change_taken_as_resolved": "26%"}, "refractive index": {"bar": "missed, with an error in a change of 4.1% among films, against a bar of 3.5% and 19% for predicting no change", "least_change_taken_as_resolved": "7%"}, "dielectric constant κ": {"bar": "missed, with an error in a change of 37% (45% among films), against a bar of 15% and 90% for predicting no change", "least_change_taken_as_resolved": "57%"}, "Tauc gap": {"bar": "missed, with an error in a change of 23%, against a bar of 9% and 39% for predicting no change", "least_change_taken_as_resolved": "26%"}, "mean bond length": {"bar": "missed, with an error in a change of 2.7% among films, against a bar of 2% and 22% for predicting no change", "least_change_taken_as_resolved": "4%"}, "mean coordination number": {"bar": "missed, with an error in a change of 13% (15% among films), against a bar of 10% and 69% for predicting no change", "least_change_taken_as_resolved": "17%"}}}, "known_limit": "In the comparison with measurements, five of nine films with much La or Zr had a calculated κ of 1.6 to 1.8 times the measured one, though two of LaLuO₃ had a third too little. So a rise in κ that comes from adding either may not be real.", "density_g_per_cm3": {"mean": 7.423, "standard_error": 0.033, "cells": 6}, "youngs_modulus_gpa": {"mean": 115.514, "standard_error": 4.108, "cells": 6}, "refractive_index": {"mean": 1.997, "standard_error": 0.004, "cells": 4}, "static_dielectric_constant": {"mean": 18.265, "standard_error": 0.584, "cells": 4}, "tauc_gap_ev": {"mean": 5.709, "standard_error": 0.035, "cells": 4}, "mean_coordination": {"mean": 6.208, "standard_error": 0.02, "cells": 6}, "mean_bond_length_angstrom": {"mean": 2.197, "standard_error": 0.004, "cells": 6}, "formation_energy_ev_per_atom": {"mean": -3.659, "standard_error": 0.007, "cells": 6}, "reuss_lower_bound_on_youngs_modulus_gpa": 106.012, "neighbours": {"Hf": {"O": {"number": 6.138, "median_distance_angstrom": 2.097}}, "La": {"O": {"number": 7.355, "median_distance_angstrom": 2.497}}, "O": {"Hf": {"number": 1.859, "median_distance_angstrom": 2.097}, "La": {"number": 1.191, "median_distance_angstrom": 2.497}, "Si": {"number": 0.305, "median_distance_angstrom": 1.631}}, "Si": {"O": {"number": 4.034, "median_distance_angstrom": 1.631}}}, "spectrum": {"note": "Near and below the gap it includes the defect states that so fast a quench leaves.", "photon_energy_ev": [4.7, 5.2, 5.7, 6.2, 6.7, 7.2, 7.7, 8.2, 8.7], "epsilon_2": [0.0, 0.0, 0.029, 0.408, 1.537, 3.162, 4.152, 4.533, 4.647]}, "notes_on_the_results": {"remarks": ["HSE06's highest filled and lowest empty levels at Γ, which may be a defect's, lie 5.42, 5.42, 5.61, 5.47 eV apart in the cells. It puts the six levels on each side of the gap 1.15 eV further apart, on average, than r²SCAN does.", "Tauc's line is fitted to the cells' mean r²SCAN spectrum of independent electrons, raised by that much, where α is 30,000 to 200,000 cm⁻¹. α first reaches 10,000 cm⁻¹ at 5.85 eV and 100,000 cm⁻¹ at 6.45 eV.", "The cells' own indices are 1.986, 2.004, 1.993, 2.003, and those cells' mean density is 7.453 g/cm³."]}, "run_times": ["melt and quench on the learned potential PET-MAD-S 1.6 (with VASP's single points, to correct its pressure), 6 runs (97 to 102 atoms): 4,746 to 8,978 s each on 4 vCPUs (Intel Xeon).", "r²SCAN+rVV10 relaxation in VASP, 6 runs (97 to 102 atoms): 597 to 1,633 s each on 16 vCPUs (AMD EPYC, Intel Xeon).", "r²SCAN response to a field in VASP, 4 runs (97 to 102 atoms): 1,773 to 4,221 s each on 16 vCPUs (AMD EPYC, Intel Xeon).", "r²SCAN+rVV10 force constants in VASP, 4 runs (97 to 102 atoms): 975 to 2,017 s each on 16 vCPUs (AMD EPYC).", "r²SCAN+rVV10 elastic constants in VASP, 6 runs (97 to 102 atoms): 1,821 to 9,295 s each on 16 vCPUs (AMD EPYC, Intel Xeon).", "HSE06 levels in VASP, 4 runs (97 to 102 atoms): 374 to 515 s each on 16 vCPUs (AMD EPYC, Intel Xeon).", "r²SCAN optical spectrum in VASP, 4 runs (97 to 102 atoms): 1,276 to 1,718 s each on 16 vCPUs (AMD EPYC)."]}